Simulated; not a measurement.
{"what": "the O 1s XPS line, atom by atom", "series": ["the O 1s line in this stack, by the atom's bonds and depth, with typical atoms of the commonest and the most unlike bondings", "the core lines of amorphous HfO₂ on amorphous SiO₂ and of stacks of the same bonding, by the share of Zr among Hf and Zr", "the O 1s line of a film, from that of the amorphous HfO₂ beside it, by the film", "the O 1s line of O in each bonding at an interface, from that of the amorphous HfO₂ there, by the stack"], "stack": "amorphous HfO₂ on amorphous SiO₂", "model": "The clean cell has 225 atoms and is 11.0 × 11.0 Å in the plane. It repeats 12 Å of amorphous HfO₂ and 12 Å of amorphous SiO₂, with no vacuum. The periodic stack has 12 Å of amorphous HfO₂ and 12 Å of amorphous SiO₂, with two abrupt interfaces and no hydrogen. Both glasses were melted and quenched together, with walls to keep their cations from mixing, on the learned potential NEP89, and then annealed on the learned potential PET-MAD, while a restraint kept the layers from polarising along the normal. This one was chosen from 12 that r²SCAN relaxed, by their energies, gaps, built-in fields and odd coordinations. r²SCAN aged it by keeping whichever of 441 local disturbances lowered it, and relaxed its atoms and its period at a fixed area. It is one model of many possible local structures.", "method": "XPS binding energies by ΔSCF in VASP 6.6.1, with plane waves to 420 eV and PAW potentials, in the screened hybrid HSE06, the meta-GGA r²SCAN and the GGA PBEsol, each self-consistent. A binding energy is the total energy with one core electron taken from one atom, less the ground state's, with the atoms held. The valence electrons relax about the hole. The hole is spherical and has no spin, and the other core electrons are frozen, so there are no multiplets, spin–orbit splittings, satellites or widths. The structures were relaxed beforehand in our DFT code's HSE06. The runs have the one k-point (¼, ¼, ¼). The electron leaves the cell, and the hole's periodic images are removed by this study's own solution of Komsa and Pasquarello's model, with the layers' calculated optical permittivities. That leaves a lone hole at its nearest interface, with the thick layer on each side going on for ever, and with any layer of under 8.5 Å between them as it is. No layer has free carriers. The PAW files are Hf_sv_GW, O and Si_GW. VASP's warning from BRMIX comes once, as a charged cell's run starts from neutral atoms' densities, and is harmless there. Where mixing didn't settle, a run went on by direct minimisation, and any error from FEXCP is that first try's.", "known_errors": "Against measurements, this study's HSE06 values (r²SCAN's at metals) were off on average by 0.32 eV (28.4%) in 55 shifts of atoms at interfaces or defects (with the right sign in 50 of the 51 of 0.3 eV or more), 0.33 eV (12.1%) in 16 shifts between layers (with the right sign in 16 of the 16 of 0.3 eV or more) and 0.42 eV (42% of a typical shift of 1 eV) in 38 lines counted from another element's or from a metal's Fermi level. Our marks are 25% with nine right signs in ten for each of the first two groups, and 0.5 eV for the third. By those, the first misses. Without GeO₂'s values, whose miss led us to change Ge's PAW file, the first group was 0.29 eV (26.6%) off, and the first misses. 49 more measured values have no calculated one. A measured peak's assignment to a bonding is itself often inferred, and some were measured on another shell, as Ga's and Ge's 3d. Of the shifts in the first two groups, O's 12 were 0.50 eV (32.1%) off. As a test of the frozen core, HSE06's shifts between gas molecules were set against all-electron ΔSCF in PySCF: O 1s was, on average over 15 shifts, 0.02 eV (1%) off. In r²SCAN, a cell of twice the area moved six shifts in three clean stacks by up to 0.04 eV (4% of a shift of 1 eV), and a 4 × 4 mesh of k-points by up to 0.01. A shift between two layers includes this model's interface dipole. Its error can only be judged from the band offsets, which have the functional's own error too. In our DFT code's HSE06 its barrier for holes from amorphous HfO₂ into amorphous SiO₂, as a mean over its interfaces, is 0.37 eV (36%) under the median of 2 laboratories' measurements.", "conventions": "A shift is positive where the binding energy is higher, and counts from a layer's mean line in the clean stack: O 1s from that of the amorphous HfO₂. A mean line is that of the layer's regular inner atoms, with their mean initial state and the mean screening of up to three of them. A shift's initial-state part is that of the core's Kohn–Sham level in the ground state, and its final-state part is the rest, which comes from how the hole is screened. Each binding energy is calculated as a difference from the same line in a gas, and put on an absolute scale by the measured O 1s at 539.9 eV in H₂O (as given in Huang, J. Chem. Theory Comput., 20, 7990, 2024). A shift uses no measured value. The valence edge of amorphous HfO₂ is its bulk's, at the layer's middle in the clean stack, in each functional's own bands, and a crystal's includes spin–orbit coupling. Its distance from this cell's last filled level is our DFT code's, with r²SCAN's for PBEsol. A measurement from the Fermi level is higher by that level's height over the edge. An IAO charge is an atom's charge in our DFT code's intrinsic atomic orbitals, in HSE06, without the hole. Atoms keep their numbers in the clean stack. A depth counts from the plane that divides two layers, which an interface's own atoms can lie on either side of. Interface 1 is amorphous HfO₂ under amorphous SiO₂. Interface 2 is amorphous HfO₂ over amorphous SiO₂.", "mean_lines": [{"line": "O 1s", "layer": "amorphous HfO₂", "inner_atoms": 38, "of_which_a_hole_counts_in_the_mean": 3, "shift_eV": "the zero", "O 1s binding energy from the valence edge of amorphous HfO₂, eV": {"HSE06": 527.54, "r²SCAN": 528.27, "PBEsol": 528.68}, "standard_deviation_of_their_initial_state_shifts_in_PBEsol_eV": 0.28, "slope_of_the_layer's_initial_state_shifts_along_z_in_PBEsol_eV_per_nm": -0.24, "part of the line that is screening by the other layers, in the continuum model, eV": 0.06}, {"line": "O 1s", "layer": "amorphous SiO₂", "inner_atoms": 34, "of_which_a_hole_counts_in_the_mean": 3, "shift_eV": {"HSE06": 1.75, "r²SCAN": 1.81, "PBEsol": 1.71}, "O 1s binding energy from the valence edge of amorphous HfO₂, eV": {"HSE06": 529.28, "r²SCAN": 530.08, "PBEsol": 530.39}, "standard_deviation_of_their_initial_state_shifts_in_PBEsol_eV": 0.18, "slope_of_the_layer's_initial_state_shifts_along_z_in_PBEsol_eV_per_nm": -0.17, "part of the line that is screening by the other layers, in the continuum model, eV": -0.1}], "atoms_with_a_hole": [{"atom": "O163", "place": "5.2 Å into the amorphous HfO₂ from interface 1", "bonds_angstrom": {"Hf9": 2.032, "Hf8": 2.049, "Hf11": 2.11}, "bond_angles_degrees": [114, 115, 126], "iao_charge": -0.76, "O 1s shift, eV": {"HSE06": 0.35, "r²SCAN": 0.34, "PBEsol": 0.31}, "parts_of_PBEsol's_shift_eV": {"initial_state": 0.25, "final_state": 0.06}}, {"atom": "O107", "place": "4.7 Å into the amorphous HfO₂ from interface 1", "bonds_angstrom": {"Hf33": 2.048, "Hf6": 2.058, "Hf38": 2.076}, "bond_angles_degrees": [103, 106, 141], "iao_charge": -0.74, "O 1s shift, eV": {"HSE06": -0.46, "r²SCAN": -0.43, "PBEsol": -0.4}, "parts_of_PBEsol's_shift_eV": {"initial_state": -0.4, "final_state": 0.0}}, {"atom": "O195", "place": "2.2 Å into the amorphous HfO₂ from interface 1", "bonds_angstrom": {"Hf20": 2.15, "Hf10": 2.192, "Hf24": 2.292, "Hf33": 2.333}, "iao_charge": -0.82, "O 1s shift, eV": {"HSE06": 0.0, "r²SCAN": 0.0, "PBEsol": 0.0}, "parts_of_PBEsol's_shift_eV": {"initial_state": 0.06, "final_state": -0.06}}, {"atom": "O114", "place": "2.0 Å into the amorphous HfO₂ from interface 1", "bonds_angstrom": {"Hf36": 2.168, "Hf25": 2.171, "Hf3": 2.241, "Hf40": 2.272}, "iao_charge": -0.81, "O 1s shift, eV": {"HSE06": 0.67, "r²SCAN": 0.64, "PBEsol": 0.61}, "parts_of_PBEsol's_shift_eV": {"initial_state": 0.59, "final_state": 0.02}}, {"atom": "O210", "place": "1.1 Å into the amorphous HfO₂ from interface 1", "bonds_angstrom": {"Hf36": 1.921, "Hf1": 1.935}, "bond_angles_degrees": [152], "iao_charge": -0.72, "O 1s shift, eV": {"HSE06": -0.57, "r²SCAN": -0.51, "PBEsol": -0.54}, "parts_of_PBEsol's_shift_eV": {"initial_state": -0.62, "final_state": 0.08}}, {"atom": "O174", "place": "6.0 Å into the amorphous SiO₂ from interface 1", "bonds_angstrom": {"Si137": 1.626, "Si152": 1.634}, "bond_angles_degrees": [129], "iao_charge": -0.93, "O 1s shift, eV": {"HSE06": 1.66, "r²SCAN": 1.73, "PBEsol": 1.6}, "parts_of_PBEsol's_shift_eV": {"initial_state": 0.07, "final_state": 1.53}}, {"atom": "O66", "place": "6.0 Å into the amorphous SiO₂ from interface 1", "bonds_angstrom": {"Si123": 1.571, "Si142": 1.574}, "bond_angles_degrees": [174], "iao_charge": -0.93, "O 1s shift, eV": {"HSE06": 1.6, "r²SCAN": 1.67, "PBEsol": 1.57}, "parts_of_PBEsol's_shift_eV": {"initial_state": -0.27, "final_state": 1.84}}, {"atom": "O167", "place": "5.9 Å into the amorphous SiO₂ from interface 2", "bonds_angstrom": {"Si144": 1.626, "Si137": 1.629}, "bond_angles_degrees": [130], "iao_charge": -0.91, "O 1s shift, eV": {"HSE06": 1.87, "r²SCAN": 1.93, "PBEsol": 1.81}, "parts_of_PBEsol's_shift_eV": {"initial_state": 0.22, "final_state": 1.59}}, {"atom": "O62", "place": "1.4 Å into the amorphous SiO₂ from interface 2", "bonds_angstrom": {"Si132": 1.7, "Si150": 1.712, "Hf21": 2.329}, "bond_angles_degrees": [90, 122, 125], "iao_charge": -0.88, "O 1s shift, eV": {"HSE06": 2.16, "r²SCAN": 2.19, "PBEsol": 2.04}, "parts_of_PBEsol's_shift_eV": {"initial_state": 1.1, "final_state": 0.94}}, {"atom": "O213", "place": "0.6 Å into the amorphous SiO₂ from interface 2", "bonds_angstrom": {"Si138": 1.618, "Hf4": 2.178, "Hf5": 2.208}, "bond_angles_degrees": [91, 106, 126], "iao_charge": -0.85, "O 1s shift, eV": {"HSE06": 0.8, "r²SCAN": 0.8, "PBEsol": 0.74}, "parts_of_PBEsol's_shift_eV": {"initial_state": 0.03, "final_state": 0.71}}, {"atom": "O74", "place": "0.1 Å into the amorphous HfO₂ from interface 2", "bonds_angstrom": {"Si145": 1.628, "Si149": 1.634}, "bond_angles_degrees": [130], "iao_charge": -0.94, "O 1s shift, eV": {"HSE06": 1.44, "r²SCAN": 1.49, "PBEsol": 1.34}, "parts_of_PBEsol's_shift_eV": {"initial_state": 0.1, "final_state": 1.24}}, {"atom": "O216", "place": "0.6 Å into the amorphous HfO₂ from interface 2", "bonds_angstrom": {"Si150": 1.588, "Hf28": 2.095}, "bond_angles_degrees": [127], "iao_charge": -0.91, "O 1s shift, eV": {"HSE06": 0.15, "r²SCAN": 0.19, "PBEsol": 0.11}, "parts_of_PBEsol's_shift_eV": {"initial_state": -0.51, "final_state": 0.62}}, {"atom": "O115", "place": "1.3 Å into the amorphous HfO₂ from interface 2", "bonds_angstrom": {"Hf28": 2.018, "Hf21": 2.037, "Hf31": 2.082}, "bond_angles_degrees": [101, 127, 132], "iao_charge": -0.74, "O 1s shift, eV": {"HSE06": 0.03, "r²SCAN": 0.03, "PBEsol": 0.02}, "parts_of_PBEsol's_shift_eV": {"initial_state": -0.16, "final_state": 0.18}}, {"atom": "O84", "place": "5.6 Å into the amorphous HfO₂ from interface 2", "bonds_angstrom": {"Hf11": 2.072, "Hf18": 2.181, "Hf39": 2.284, "Hf30": 2.308}, "iao_charge": -0.79, "O 1s shift, eV": {"HSE06": -0.07, "r²SCAN": -0.09, "PBEsol": -0.04}, "parts_of_PBEsol's_shift_eV": {"initial_state": 0.02, "final_state": -0.06}}], "agreement_of_the_functionals_on_those_shifts": {"margin": 0.1, "all methods": {"on_each_atom's_sign": {"agree": 11, "disagree": 0, "too_close_to_tell": 3}, "on_each_pair's_order": {"agree": 85, "disagree": 0, "too_close_to_tell": 6}}, "r²SCAN against HSE06": {"on_each_atom's_sign": {"agree": 11, "disagree": 0, "too_close_to_tell": 3}, "on_each_pair's_order": {"agree": 86, "disagree": 0, "too_close_to_tell": 5}, "mean_difference": 0.025, "mean_absolute_difference_as_percent_of_the_mean_size": 4.0, "mean_absolute_difference_in_changes_between_atoms_as_percent_of_their_mean_size": 3.8}, "PBEsol against HSE06": {"on_each_atom's_sign": {"agree": 11, "disagree": 0, "too_close_to_tell": 3}, "on_each_pair's_order": {"agree": 86, "disagree": 0, "too_close_to_tell": 5}, "mean_difference": -0.0329, "mean_absolute_difference_as_percent_of_the_mean_size": 5.9, "mean_absolute_difference_in_changes_between_atoms_as_percent_of_their_mean_size": 5.5}}, "PBEsol's initial-state shifts of all the O atoms, with no hole": [{"layer": "amorphous HfO₂", "bonded_to": "two Hf", "atoms": 2, "mean_eV": -0.42, "range_eV": [-0.62, -0.21]}, {"layer": "amorphous HfO₂", "bonded_to": "three Hf", "atoms": 48, "mean_eV": -0.04, "range_eV": [-0.46, 0.42]}, {"layer": "amorphous HfO₂", "bonded_to": "four Hf", "atoms": 18, "mean_eV": 0.22, "range_eV": [-0.26, 0.59]}, {"layer": "amorphous SiO₂", "bonded_to": "two Hf and one Si", "atoms": 11, "mean_eV": 0.24, "range_eV": [0.01, 0.67]}, {"layer": "amorphous SiO₂", "bonded_to": "one Hf and one Si", "atoms": 13, "mean_eV": -0.45, "range_eV": [-0.72, 0.03]}, {"layer": "amorphous SiO₂", "bonded_to": "two Si and one Hf", "atoms": 2, "mean_eV": 1.03, "range_eV": [0.95, 1.1]}, {"layer": "amorphous SiO₂", "bonded_to": "two Si", "atoms": 56, "mean_eV": 0.09, "range_eV": [-0.28, 0.58]}], "median minutes for one hole on 32 CPUs, with each functional starting from the last one's orbitals": {"PBEsol": 5.0, "r²SCAN": 5.3, "HSE06": 35.1}, "run_times": ["single points of the ground state in VASP, in PBEsol, then r²SCAN, then HSE06 (225 atoms): 2,423 s on 32 vCPUs (AMD EPYC).", "single points with a core hole in VASP, in PBEsol, then r²SCAN, then HSE06, 14 runs (225 atoms): 1,866 to 3,294 s each on 32 vCPUs (AMD EPYC, Intel Xeon)."]}